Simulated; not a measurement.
{"material": "amorphous Si₆₀Al₂₅B₁₅ oxynitride with 42% N", "nominal_atomic_percent": {"Al": 10.05, "B": 6.03, "N": 25.12, "O": 34.68, "Si": 24.12}, "how_its_cells_were_made": "The learned potential PET-MAD-S 1.6 cooled 6 melts of about 100 atoms (starting temperature 4000 to 4400 K) at 110 to 120 K/ps, with its pressure corrected to DFT's, to 45% of their starting temperature, and then to 300 K in a few ps. VASP, in r²SCAN+rVV10 without spin, then relaxed each glass's atoms and volume at 0 K. Springs kept the hot anions from pairing. So fast a quench leaves more disorder than a real glass has, and the composition may really crystallise or unmix.", "cell": "Number 6 of 6. One cell's values scatter about the glass's.", "atoms_in_the_cell": {"Al": 10, "B": 6, "N": 24, "O": 34, "Si": 23}, "structure": {"method": "A learned potential's quench, last relaxed in r²SCAN+rVV10 by our DFT code.", "cubic_cell_side_angstrom": 10.347, "positions_angstrom": {"Al": [[4.48, 3.47, 3.71], [6.0, 8.22, 8.32], [4.98, 9.0, 5.47], [5.14, 0.48, 7.59], [3.61, 6.86, 6.59], [1.46, 8.27, 8.61], [2.18, 0.95, 9.54], [6.38, 6.1, 0.72], [3.55, 1.22, 4.93], [0.79, 9.18, 2.13]], "B": [[10.06, 7.57, 10.29], [4.45, 2.75, 8.71], [5.71, 2.75, 6.35], [2.85, 9.51, 7.19], [0.56, 5.91, 5.33], [1.25, 5.73, 10.23]], "N": [[5.63, 9.84, 9.1], [6.88, 3.59, 6.33], [3.69, 10.26, 6.32], [5.31, 2.08, 4.97], [8.28, 0.83, 4.95], [6.69, 4.4, 1.17], [4.89, 3.92, 9.45], [0.99, 4.6, 4.87], [10.31, 6.9, 4.53], [6.42, 10.21, 6.34], [0.14, 9.83, 3.76], [4.21, 3.57, 1.86], [0.61, 1.48, 8.73], [4.98, 2.29, 7.47], [2.54, 8.63, 2.36], [6.39, 1.82, 0.45], [6.29, 6.49, 9.2], [7.02, 9.55, 1.4], [1.08, 7.1, 9.92], [9.84, 8.43, 1.1], [5.71, 9.88, 3.97], [8.98, 2.95, 1.23], [8.41, 8.01, 3.45], [9.18, 5.11, 2.51]], "O": [[7.45, 3.33, 3.61], [3.63, 1.87, 9.39], [2.33, 8.22, 6.99], [2.82, 2.9, 4.35], [7.65, 8.05, 7.76], [7.93, 3.02, 8.95], [8.66, 0.54, 7.67], [5.08, 7.87, 6.84], [1.26, 3.83, 2.2], [7.53, 7.03, 1.42], [4.59, 6.02, 0.57], [2.57, 9.8, 8.55], [2.42, 5.08, 0.2], [1.98, 0.32, 0.89], [3.42, 5.17, 6.11], [0.17, 2.22, 3.72], [3.18, 0.7, 3.32], [8.99, 6.96, 9.68], [10.34, 9.19, 8.81], [1.01, 5.98, 6.67], [9.55, 3.19, 6.94], [4.68, 10.16, 1.38], [0.53, 1.16, 5.98], [1.81, 3.25, 7.15], [5.43, 4.79, 4.3], [8.76, 0.7, 10.14], [3.12, 5.95, 2.74], [3.78, 7.69, 4.76], [0.16, 4.89, 0.04], [5.05, 7.77, 2.5], [9.2, 8.94, 5.99], [7.89, 5.66, 4.77], [8.36, 5.35, 7.71], [3.66, 6.36, 8.36]], "Si": [[6.54, 0.77, 4.81], [3.11, 10.19, 2.0], [8.15, 3.76, 7.52], [7.94, 6.66, 8.53], [10.19, 4.17, 1.44], [8.14, 10.11, 6.38], [7.94, 3.94, 2.19], [8.27, 8.38, 1.77], [4.75, 5.61, 9.23], [6.05, 0.13, 0.25], [6.91, 4.38, 4.78], [9.99, 0.93, 4.56], [9.67, 8.52, 4.5], [5.48, 3.32, 0.67], [1.29, 3.38, 3.77], [8.9, 6.33, 3.67], [0.5, 2.25, 7.22], [5.74, 9.23, 2.46], [9.71, 0.32, 8.87], [1.95, 4.62, 6.3], [3.53, 7.49, 3.14], [3.47, 5.05, 1.42], [8.07, 2.18, 10.34]]}}, "density": {"method": "The volume that VASP's r²SCAN+rVV10 gave after the learned potential's quench.", "known_error": "It was 4% from the measured density (root mean square) in 45 oxide glasses and dense films.", "g_per_cm3": 2.79}, "thermal_conductivity": {"method": "Calculated by the harmonic theory of Allen and Feldman, in r²SCAN+rVV10 without spin, by our plane-wave PAW DFT code. That relaxed the cell's atoms again at its volume, to 0.003 eV/Å, and found its force constants by perturbation theory, at 500 eV and Γ. They were interpolated to 4×4×4 wavevectors, with the long-ranged forces of the Born charges. A mode's diffusivity sums its couplings to the others by the heat flux, and we gave that sum's delta function a Gaussian's standard deviation of 1.8 meV, which is four spacings of the lower half of the modes. The modes have Bose–Einstein statistics, and the structure is frozen at every temperature. Anharmonicity, the long free paths of sound waves, any electrons' heat and a film's interfaces are left out.", "known_error": "It usually reads low, and it failed its check on films. For about 55 bulk oxide glasses at room temperature, it gave a median 0.8 of the measured value, and 0.65 to 1.1 for eight in ten. About a quarter of those were measured as diffusivities, which we multiplied by our own heat capacities. For 19 oxide and nitride films the median was 0.8 too, but that range was 0.5 to 1.6, and it predicted the changes between one laboratory's films no better than assuming none. In–Zn and In–Ga–Zn oxides read 0.45 to 0.75, and no oxide of Hf or Zr could be checked. Other temperatures are nearly unchecked, and the cold values can be much lower still, as Si₃N₄'s was at 100 K.", "at_300_k_w_per_m_k": 1.11, "along_x_y_and_z_at_300_k_w_per_m_k": [1.08, 1.14, 1.12], "by_temperature_w_per_m_k": {"100 K": 0.449, "150 K": 0.69, "200 K": 0.871, "250 K": 1.01, "300 K": 1.11, "400 K": 1.25, "500 K": 1.34, "600 K": 1.39}}, "dielectric_response": {"method": "Perturbation theory in r²SCAN+rVV10 by our DFT code, on a shifted 2×2×2 mesh, with the ions' part from the harmonic modes at Γ. One soft mode can dominate that part in a cell.", "known_error": "These weren't themselves checked against measurements. In 356 oxide cells both constants were a median 2% above those of a method in VASP, whose static constant erred by about 25% against measured oxides. That one was 1.6 to 1.8 times too high for five of nine films with much La or Zr, and only 0.4 to 0.6 of the four highest measured constants, those of Nb₂O₅, SrTa₂O₆, LaLuO₃ and a bismuth borate.", "electronic_dielectric_constant": 3.08, "static_dielectric_constant": 6.82, "mean_born_charges_e": {"Al": 2.78, "B": 2.19, "N": -2.18, "O": -1.85, "Si": 3.22}}, "run_times": ["r²SCAN+rVV10 relaxation, perturbation theory with a field and Allen–Feldman sums in our DFT code (97 atoms): 355 s on 16 vCPUs (AMD EPYC)."]}